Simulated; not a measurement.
{"formula": "Hf2PdGa", "space_group": "P4/mmm", "property": "electric field gradients and quadrupole couplings", "method": {"name": "r²SCAN", "program": "our DFT code", "known_error": "In our tests on 74 crystals, 83 quadrupole couplings of various elements lay typically 10% from the measured ones, and within 25% four times in five, though small ones can be far off."}, "notes": ["The gradients are for atoms at rest. Vzz is the tensor's principal value of largest size. A coupling is the size of eQVzz/h, for the isotope's tabulated quadrupole moment Q (Stone, IAEA, INDC(NDS)-0833, 2021).", "Spin–orbit coupling is left out, which can move the gradients at and beside Hf. In our tests it moved some heavy elements' by next to nothing, and Bi's in Bi₂Se₃ by over half.", "The gradient at Pd is what is left of large parts that cancel. In our repeats of gradients over 0.3 × 10²¹ V/m² that passed our other checks, our DFT code's and VASP's sizes differed by over a quarter at 3 of 36 sites of Pd and 12 of 55 of Pt."], "caution": "Some of these results are doubtful; see the notes after them.", "values": {"sites": {"Hf": {"Vzz_1e21_V_per_m2": 2.24, "asymmetry": 0.0, "isotope": "177Hf", "quadrupole_coupling_size_MHz": 183, "highest_NQR_line_MHz": 39.1}, "Pd": {"Vzz_1e21_V_per_m2": -1.39, "asymmetry": 0.0, "isotope": "105Pd", "quadrupole_coupling_size_MHz": 22.1, "highest_NQR_line_MHz": 6.63}, "Ga": {"Vzz_1e21_V_per_m2": -8.25, "asymmetry": 0.0, "Vzz_axis": "along c", "isotope": "69Ga", "quadrupole_coupling_size_MHz": 34.1, "highest_NQR_line_MHz": 17.1}}}, "structure": {"cell": {"a": 3.039, "c": 7.739}, "sites": [["Hf", "2g", 0, 0, 0.2478], ["Pd", "1c", 0.5, 0.5, 0], ["Ga", "1d", 0.5, 0.5, 0.5]], "relaxed_in": "r²SCAN", "starting_structure": "a calculated one from the Alexandria database"}, "ground_state": {"method": "r²SCAN", "program": "our DFT code", "energy_above_hull_meV_per_atom": 127, "magnetic_order": "none"}, "notes_on_the_results": {"notes": ["By Löwdin's projections, Ga's p orbital along the axis of Vzz holds 0.95 electrons, and the two across it 0.74 each on average. These counts move charge from anions to cations, so they compare only between sites with like neighbours, and to about 0.03 electron. In our tests such counts followed large changes of a gradient, but not always those of about 10%.", "At Hf and Pd, a coarser mesh of k-points may change the gradient by up to a quarter, or by 0.04 × 10²¹ V/m² where it is small."]}, "run_times": {"this_property": ["Our DFT code, r²SCAN single point with electric field gradients (4 atoms, 13,520 k-points): 22 s on 16 vCPUs (Intel Xeon).", "Our DFT code, r²SCAN single point with electric field gradients (4 atoms, 5,488 k-points): 44 s on 4 vCPUs (Intel Xeon).", "Our DFT code, r²SCAN single point (4 atoms, 2,904 k-points): 33 s on 4 vCPUs (Intel Xeon).", "Together these used 11 vCPU-minutes."]}}